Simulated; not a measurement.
{"material": "Si₀.₅Ge₀.₅/Si₀.₂₅Ge₀.₇₅ on Si₀.₅Ge₀.₅(001)", "family": "junctions of silicon, germanium and tin", "design": {"substrate": "Si0.5Ge0.5", "face": "001", "first": "Si0.5Ge0.5", "second": "Si0.25Ge0.75"}, "junction": "Si₀.₅Ge₀.₅/Si₀.₂₅Ge₀.₇₅ on Si₀.₅Ge₀.₅(001)", "substrate": "Si0.5Ge0.5", "face": "001", "method": "VASP. Each layer is strained to the substrate's lattice and relaxed in r²SCAN+rVV10. Its band edges are HSE06's, plus the shift that spin–orbit coupling gives the valence edge in r²SCAN. A superlattice of the two, relaxed in r²SCAN, lines them up. An alloy's conduction edge is the centre of its lowest unfolded valley. Its valence edge comes from the centre of its cell's three top levels, split again by the standard three-band formula, with its parents' calculated splitting under this strain and the cell's own strength of spin–orbit coupling.", "check_against_measurements": {"summary": "Against 19 measured junctions on (001), the barrier for holes missed by 0.10 eV on average, which passed narrowly. Most were measured by only one laboratory each, 17 have pure silicon as one side, and only three differ in tin, by up to 10%. The four barriers for electrons all join silicon to alloys with at most 35% germanium, so those in germanium-rich or tin alloys are unchecked, as are junctions of germanium with its tin alloys, the (110) face and the gaps.", "properties": {"barrier for holes": {"bar": "met", "least_change_taken_as_resolved": "0.2 eV"}, "barrier for electrons": {"bar": "missed, with only four measured junctions against the six needed, though those were 0.05 eV off on average", "least_change_taken_as_resolved": "0.2 eV"}}}, "limits": "The atoms are at rest and the interfaces abrupt. Each layer is taken as coherent and uniform, whether or not it could be grown so. This method's gaps are mostly too small, by up to about 0.3 eV in cubic III–V compounds, 0.5 in cubic II–VI ones and 0.9 in ZnO, so it can close a narrow gap that is really open. Against the centre of the top levels in cells of 256 atoms, in r²SCAN without spin–orbit coupling, an alloy's valence edge was mostly within 0.04 eV, but up to 0.12 too low in alloys of very unlike anions, whose highest, partly localised level lay up to 0.18 above it. The small cell also mixes the valleys, so the conduction edge can lie 0.3 eV above the cell's lowest level, and is then uncertain by about 0.1.", "definition": "A barrier is the step in energy that a carrier meets in passing from the first layer into the second, as the mean of the superlattice's two interfaces. For electrons it is the second layer's conduction edge less the first's, and for holes the first layer's valence edge less the second's.", "barriers_eV": {"HSE06": {"electrons": 0.147, "holes": -0.247}, "HSE06 with spin–orbit coupling": {"electrons": 0.147, "holes": -0.267}}, "alignment_as_calculated": "of type II, with electrons in the first layer and holes in the second, whose edges lie 0.70 eV apart, though its smaller barrier is near enough to zero for the method's error to change the type", "first_layer": {"material": "Si0.5Ge0.5", "cell": "one special quasirandom structure of 32 atoms", "unstrained_a_by_Vegards_law_A": 5.541, "mean_strain_in_plane_percent": 0.0, "strain_along_growth_axis_percent": -0.26, "mean_tensile_stress_in_plane_GPa": 0.2, "mean_bond_lengths_A": {"Ge–Ge": 2.439, "Si–Ge": 2.396, "Si–Si": 2.359}, "band_gap_eV": {"HSE06": 1.027, "HSE06 with spin–orbit coupling": 0.968}, "HSE06_valleys_above_conduction_edge_eV": {"Δ": [0.06, 0.06, 0.0], "X": [0.2, 0.2, 0.13], "L": [0.46, 0.46, 0.46, 0.46], "Γ": [1.49]}, "splitting_of_top_two_valence_bands_from_its_parents_under_this_strain_eV": 0.0, "small_cells_own_highest_level_above_the_valence_edge_eV": 0.003, "structure_before_relaxing": {"cell_A": [[7.836, 0.0, 0.0], [0.0, 7.836, 0.0], [0.0, 0.0, 11.082]], "symbols": ["Ge", "Si", "Ge", "Ge", "Ge", "Ge", "Si", "Ge", "Si", "Si", "Si", "Ge", "Si", "Ge", "Ge", "Ge", "Ge", "Si", "Si", "Si", "Ge", "Ge", "Ge", "Si", "Si", "Si", "Ge", "Si", "Si", "Ge", "Si", "Si"], "positions_A": [[0.0, 0.0, 0.693], [1.959, 0.0, 2.078], [1.959, 1.959, 3.463], [0.0, 1.959, 4.848], [0.0, 0.0, 6.234], [1.959, 0.0, 7.619], [1.959, 1.959, 9.004], [0.0, 1.959, 10.389], [0.0, 3.918, 0.693], [1.959, 3.918, 2.078], [1.959, 5.877, 3.463], [0.0, 5.877, 4.848], [0.0, 3.918, 6.234], [1.959, 3.918, 7.619], [1.959, 5.877, 9.004], [0.0, 5.877, 10.389], [3.918, 0.0, 0.693], [5.877, 0.0, 2.078], [5.877, 1.959, 3.463], [3.918, 1.959, 4.848], [3.918, 0.0, 6.234], [5.877, 0.0, 7.619], [5.877, 1.959, 9.004], [3.918, 1.959, 10.389], [3.918, 3.918, 0.693], [5.877, 3.918, 2.078], [5.877, 5.877, 3.463], [3.918, 5.877, 4.848], [3.918, 3.918, 6.234], [5.877, 3.918, 7.619], [5.877, 5.877, 9.004], [3.918, 5.877, 10.389]]}, "structure_after_relaxing": {"cell_A": [[7.836, 0.0, 0.0], [0.0, 7.836, 0.0], [0.0, 0.0, 11.053]], "symbols": ["Ge", "Si", "Ge", "Ge", "Ge", "Ge", "Si", "Ge", "Si", "Si", "Si", "Ge", "Si", "Ge", "Ge", "Ge", "Ge", "Si", "Si", "Si", "Ge", "Ge", "Ge", "Si", "Si", "Si", "Ge", "Si", "Si", "Ge", "Si", "Si"], "positions_A": [[0.0, -0.0, 0.748], [1.976, -0.028, 2.099], [1.989, 1.974, 3.428], [-0.031, 1.99, 4.814], [-0.0, 0.0, 6.221], [1.977, 0.031, 7.628], [1.989, 1.977, 9.006], [0.031, 1.989, 10.385], [0.0, 3.918, 0.743], [1.973, 3.946, 2.046], [1.99, 5.862, 3.428], [0.031, 5.846, 4.814], [-0.0, 3.918, 6.218], [1.974, 3.888, 7.569], [1.989, 5.86, 9.006], [-0.031, 5.847, 10.385], [3.918, 0.0, 0.689], [5.86, 0.028, 2.099], [5.847, 1.974, 3.428], [3.946, 1.989, 4.813], [3.918, -0.0, 6.162], [5.859, -0.031, 7.628], [5.848, 1.976, 9.006], [3.89, 1.989, 10.383], [3.918, 3.918, 0.689], [5.863, 3.89, 2.046], [5.847, 5.862, 3.428], [3.89, 5.847, 4.813], [3.918, 3.918, 6.164], [5.862, 3.948, 7.569], [5.847, 5.859, 9.006], [3.946, 5.847, 10.383]]}}, "second_layer": {"material": "Si0.25Ge0.75", "cell": "one special quasirandom structure of 32 atoms", "unstrained_a_by_Vegards_law_A": 5.596, "mean_strain_in_plane_percent": -0.98, "strain_along_growth_axis_percent": 0.53, "mean_tensile_stress_in_plane_GPa": -1.3, "mean_bond_lengths_A": {"Ge–Ge": 2.431, "Si–Ge": 2.393, "Si–Si": 2.357}, "band_gap_eV": {"HSE06": 0.927, "HSE06 with spin–orbit coupling": 0.848}, "HSE06_valleys_above_conduction_edge_eV": {"Δ": [0.0, 0.0, 0.12], "X": [0.14, 0.12, 0.19], "L": [0.18, 0.19, 0.17, 0.2], "Γ": [0.85]}, "splitting_of_top_two_valence_bands_from_its_parents_under_this_strain_eV": 0.075, "small_cells_own_highest_level_above_the_valence_edge_eV": -0.003, "structure_before_relaxing": {"cell_A": [[7.836, 0.0, 0.0], [0.0, 7.836, 0.0], [0.0, 0.0, 11.296]], "symbols": ["Ge", "Ge", "Ge", "Ge", "Si", "Ge", "Ge", "Ge", "Ge", "Ge", "Ge", "Ge", "Si", "Si", "Ge", "Ge", "Ge", "Ge", "Ge", "Si", "Ge", "Ge", "Ge", "Ge", "Ge", "Ge", "Si", "Ge", "Si", "Ge", "Si", "Si"], "positions_A": [[0.0, 0.0, 0.706], [1.959, 0.0, 2.118], [1.959, 1.959, 3.53], [0.0, 1.959, 4.942], [0.0, 0.0, 6.354], [1.959, 0.0, 7.766], [1.959, 1.959, 9.178], [0.0, 1.959, 10.59], [0.0, 3.918, 0.706], [1.959, 3.918, 2.118], [1.959, 5.877, 3.53], [0.0, 5.877, 4.942], [0.0, 3.918, 6.354], [1.959, 3.918, 7.766], [1.959, 5.877, 9.178], [0.0, 5.877, 10.59], [3.918, 0.0, 0.706], [5.877, 0.0, 2.118], [5.877, 1.959, 3.53], [3.918, 1.959, 4.942], [3.918, 0.0, 6.354], [5.877, 0.0, 7.766], [5.877, 1.959, 9.178], [3.918, 1.959, 10.59], [3.918, 3.918, 0.706], [5.877, 3.918, 2.118], [5.877, 5.877, 3.53], [3.918, 5.877, 4.942], [3.918, 3.918, 6.354], [5.877, 3.918, 7.766], [5.877, 5.877, 9.178], [3.918, 5.877, 10.59]]}, "structure_after_relaxing": {"cell_A": [[7.836, 0.0, 0.0], [0.0, 7.836, 0.0], [0.0, 0.0, 11.252]], "symbols": ["Ge", "Ge", "Ge", "Ge", "Si", "Ge", "Ge", "Ge", "Ge", "Ge", "Ge", "Ge", "Si", "Si", "Ge", "Ge", "Ge", "Ge", "Ge", "Si", "Ge", "Ge", "Ge", "Ge", "Ge", "Ge", "Si", "Ge", "Si", "Ge", "Si", "Si"], "positions_A": [[-0.004, -0.004, 0.704], [1.969, -0.003, 2.115], [1.986, 1.963, 3.552], [-0.0, 1.963, 4.981], [-0.008, -0.012, 6.335], [1.94, -0.006, 7.707], [1.956, 1.989, 9.099], [0.0, 1.967, 10.542], [-0.008, 3.923, 0.709], [1.964, 3.922, 2.11], [1.954, 5.874, 3.535], [-0.024, 5.872, 4.952], [0.017, 3.93, 6.356], [1.965, 3.924, 7.686], [1.986, 5.846, 9.117], [-0.023, 5.87, 10.513], [3.924, -0.035, 0.674], [5.869, -0.026, 2.146], [5.851, 1.967, 3.558], [3.919, 1.989, 4.957], [3.925, 0.019, 6.307], [5.895, -0.029, 7.736], [5.881, 1.963, 9.122], [3.918, 1.963, 10.536], [3.928, 3.953, 0.68], [5.874, 3.945, 2.14], [5.88, 5.87, 3.541], [3.94, 5.846, 4.928], [3.9, 3.901, 6.33], [5.87, 3.945, 7.713], [5.852, 5.871, 9.138], [3.94, 5.873, 10.507]]}}, "superlattice_before_relaxing": {"cell_A": [[7.836, 0.0, 0.0], [0.0, 7.836, 0.0], [0.0, 0.0, 33.457]], "symbols": ["Ge", "Si", "Ge", "Ge", "Ge", "Ge", "Si", "Ge", "Si", "Si", "Si", "Ge", "Si", "Ge", "Ge", "Ge", "Ge", "Si", "Si", "Si", "Ge", "Ge", "Ge", "Si", "Si", "Si", "Ge", "Si", "Si", "Ge", "Si", "Si", "Ge", "Si", "Ge", "Ge", "Si", "Si", "Si", "Ge", "Ge", "Si", "Si", "Si", "Si", "Si", "Ge", "Si", "Ge", "Ge", "Ge", "Ge", "Si", "Ge", "Ge", "Ge", "Ge", "Ge", "Ge", "Ge", "Si", "Si", "Ge", "Ge", "Ge", "Ge", "Ge", "Si", "Ge", "Ge", "Ge", "Ge", "Ge", "Ge", "Si", "Ge", "Si", "Ge", "Si", "Si", "Ge", "Ge", "Ge", "Ge", "Ge", "Ge", "Ge", "Ge", "Ge", "Ge", "Ge", "Si", "Ge", "Ge", "Si", "Ge"], "positions_A": [[0.0, 7.836, 0.748], [1.976, 7.808, 2.099], [1.989, 1.974, 3.428], [7.806, 1.99, 4.814], [7.836, 0.0, 6.221], [1.977, 0.031, 7.628], [1.989, 1.977, 9.006], [0.031, 1.989, 10.385], [0.0, 3.918, 0.743], [1.973, 3.946, 2.046], [1.99, 5.862, 3.428], [0.031, 5.846, 4.814], [0.0, 3.918, 6.218], [1.974, 3.888, 7.569], [1.989, 5.86, 9.006], [7.805, 5.847, 10.385], [3.918, 0.0, 0.689], [5.86, 0.028, 2.099], [5.847, 1.974, 3.428], [3.946, 1.989, 4.813], [3.918, 0.0, 6.162], [5.859, 7.806, 7.628], [5.848, 1.976, 9.006], [3.89, 1.989, 10.383], [3.918, 3.918, 0.689], [5.863, 3.89, 2.046], [5.847, 5.862, 3.428], [3.89, 5.847, 4.813], [3.918, 3.918, 6.164], [5.862, 3.948, 7.569], [5.847, 5.859, 9.006], [3.946, 5.847, 10.383], [0.0, 7.836, 11.801], [1.976, 7.808, 13.152], [1.989, 1.974, 14.48], [7.806, 1.99, 15.867], [0.0, 3.918, 11.795], [1.973, 3.946, 13.099], [1.99, 5.862, 14.481], [0.031, 5.846, 15.867], [3.918, 0.0, 11.742], [5.86, 0.028, 13.152], [5.847, 1.974, 14.481], [3.946, 1.989, 15.866], [3.918, 3.918, 11.742], [5.863, 3.89, 13.099], [5.847, 5.862, 14.48], [3.89, 5.847, 15.866], [7.832, 7.832, 17.284], [1.969, 7.833, 18.694], [1.986, 1.963, 20.131], [7.836, 1.963, 21.56], [7.828, 7.824, 22.915], [1.94, 7.83, 24.286], [1.956, 1.989, 25.678], [0.0, 1.967, 27.121], [7.828, 3.923, 17.288], [1.964, 3.922, 18.689], [1.954, 5.874, 20.114], [7.812, 5.872, 21.531], [0.017, 3.93, 22.935], [1.965, 3.924, 24.265], [1.986, 5.846, 25.696], [7.813, 5.87, 27.092], [3.924, 7.801, 17.253], [5.869, 7.81, 18.725], [5.851, 1.967, 20.137], [3.919, 1.989, 21.536], [3.925, 0.019, 22.886], [5.895, 7.808, 24.315], [5.881, 1.963, 25.701], [3.918, 1.963, 27.115], [3.928, 3.953, 17.259], [5.874, 3.945, 18.719], [5.88, 5.87, 20.12], [3.94, 5.846, 21.507], [3.9, 3.901, 22.909], [5.87, 3.945, 24.292], [5.852, 5.871, 25.717], [3.94, 5.873, 27.086], [7.832, 7.832, 28.535], [1.969, 7.833, 29.946], [1.986, 1.963, 31.383], [7.836, 1.963, 32.811], [7.828, 3.923, 28.54], [1.964, 3.922, 29.941], [1.954, 5.874, 31.366], [7.812, 5.872, 32.783], [3.924, 7.801, 28.505], [5.869, 7.81, 29.976], [5.851, 1.967, 31.389], [3.919, 1.989, 32.787], [3.928, 3.953, 28.511], [5.874, 3.945, 29.971], [5.88, 5.87, 31.372], [3.94, 5.846, 32.759]]}, "superlattice_after_relaxing": {"cell_A": [[7.836, 0.0, 0.0], [0.0, 7.836, 0.0], [0.0, 0.0, 33.457]], "symbols": ["Ge", "Si", "Ge", "Ge", "Ge", "Ge", "Si", "Ge", "Si", "Si", "Si", "Ge", "Si", "Ge", "Ge", "Ge", "Ge", "Si", "Si", "Si", "Ge", "Ge", "Ge", "Si", "Si", "Si", "Ge", "Si", "Si", "Ge", "Si", "Si", "Ge", "Si", "Ge", "Ge", "Si", "Si", "Si", "Ge", "Ge", "Si", "Si", "Si", "Si", "Si", "Ge", "Si", "Ge", "Ge", "Ge", "Ge", "Si", "Ge", "Ge", "Ge", "Ge", "Ge", "Ge", "Ge", "Si", "Si", "Ge", "Ge", "Ge", "Ge", "Ge", "Si", "Ge", "Ge", "Ge", "Ge", "Ge", "Ge", "Si", "Ge", "Si", "Ge", "Si", "Si", "Ge", "Ge", "Ge", "Ge", "Ge", "Ge", "Ge", "Ge", "Ge", "Ge", "Ge", "Si", "Ge", "Ge", "Si", "Ge"], "positions_A": [[-0.004, 7.836, 0.753], [1.971, 7.813, 2.105], [1.983, 1.976, 3.433], [7.806, 1.99, 4.824], [7.837, -0.003, 6.225], [1.978, 0.03, 7.633], [1.99, 1.978, 9.009], [0.033, 1.992, 10.388], [-0.004, 3.918, 0.732], [1.97, 3.941, 2.04], [1.99, 5.859, 3.422], [0.034, 5.845, 4.815], [0.001, 3.92, 6.221], [1.975, 3.887, 7.571], [1.989, 5.858, 9.01], [7.805, 5.843, 10.389], [3.922, 0.024, 0.717], [5.865, 0.028, 2.114], [5.852, 1.976, 3.436], [3.945, 1.99, 4.813], [3.917, -0.001, 6.163], [5.859, 7.804, 7.632], [5.848, 1.978, 9.009], [3.89, 1.992, 10.384], [3.923, 3.896, 0.699], [5.867, 3.888, 2.05], [5.848, 5.859, 3.433], [3.888, 5.845, 4.812], [3.917, 3.918, 6.164], [5.862, 3.95, 7.57], [5.846, 5.857, 9.011], [3.945, 5.843, 10.385], [0.002, 7.837, 11.798], [1.979, 7.808, 13.144], [1.994, 1.964, 14.482], [7.802, 1.959, 15.851], [0.002, 3.917, 11.805], [1.975, 3.947, 13.112], [1.992, 5.872, 14.485], [0.024, 5.877, 15.858], [3.917, -0.0, 11.734], [5.858, 0.029, 13.138], [5.841, 1.965, 14.476], [3.949, 1.963, 15.869], [3.917, 3.918, 11.749], [5.861, 3.889, 13.104], [5.845, 5.871, 14.472], [3.897, 5.873, 15.863], [7.827, 7.841, 17.291], [1.973, 7.853, 18.689], [1.985, 1.963, 20.146], [7.831, 1.964, 21.565], [7.827, 7.82, 22.91], [1.938, 7.829, 24.283], [1.954, 1.99, 25.675], [0.001, 1.969, 27.124], [7.83, 3.913, 17.283], [1.965, 3.902, 18.685], [1.958, 5.874, 20.091], [7.815, 5.872, 21.517], [0.016, 3.934, 22.931], [1.964, 3.925, 24.263], [1.985, 5.846, 25.695], [7.813, 5.869, 27.094], [3.927, 7.834, 17.241], [5.864, 7.81, 18.726], [5.851, 1.97, 20.134], [3.922, 1.991, 21.539], [3.926, 0.017, 22.884], [5.897, 7.805, 24.313], [5.882, 1.963, 25.7], [3.917, 1.962, 27.112], [3.924, 3.92, 17.246], [5.871, 3.946, 18.709], [5.875, 5.867, 20.115], [3.936, 5.845, 21.501], [3.9, 3.903, 22.908], [5.87, 3.948, 24.291], [5.853, 5.872, 25.717], [3.94, 5.874, 27.082], [7.834, 7.831, 28.536], [1.969, 7.826, 29.95], [1.993, 1.966, 31.372], [7.844, 1.982, 32.789], [7.828, 3.925, 28.547], [1.971, 3.93, 29.941], [1.958, 5.873, 31.385], [7.8, 5.855, 32.784], [3.922, 7.799, 28.503], [5.869, 7.811, 29.971], [5.845, 1.962, 31.391], [3.912, 1.981, 32.791], [3.929, 3.956, 28.505], [5.867, 3.944, 29.974], [5.877, 5.875, 31.369], [3.952, 5.855, 32.774]]}, "run_times": ["r²SCAN+rVV10 relaxation of a strained layer in VASP, 2 runs (32 atoms): 937 to 1,625 s each on 16 vCPUs (AMD EPYC).", "r²SCAN and HSE06 levels of a strained layer in VASP, 2 runs (32 atoms): 923 to 2,320 s each on 16 vCPUs (AMD EPYC).", "r²SCAN levels of a strained layer, without and with spin–orbit coupling, in VASP, 2 runs (32 atoms): 577 to 814 s each on 16 vCPUs (AMD EPYC).", "r²SCAN relaxation of the superlattice in VASP (96 atoms): 857 s on 60 vCPUs (Intel Xeon)."]}